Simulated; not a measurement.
{"formula": "Y2GeNbN5", "space_group": "Cmc2_1", "property": "orbital make-up of the electronic states", "method": {"name": "r²SCAN, with Löwdin's projections of the states", "program": "our DFT code", "known_error": "In our tests on 61 crystals, our DFT code and VASP agreed within 0.05 eV on a centre and 1 point on a share nine times in ten, but another choice of orbitals often changes a share by 10 to 60% of itself, and typically moves a centre by 0.1 eV, or by 0.3 for an early metal's d and 0.7 for a metal's p."}, "notes": ["Our DFT code projects the states on free atoms' orbitals, made orthogonal by Löwdin's method, and our own script averages over energy, so counts and shares are approximate.", "A shell's centre is the mean energy of the middle 80% of its filled states, over all its element's atoms, and its marks are the means around their 10% and 90% points. Its count includes its share of the bonds, so a formally empty shell has one too.", "What a shell has below the lowest energy that is counted, as in the 2s bands of N, O and F, is left out, so its count can be short.", "Energies are from the valence-band top, and states are counted down to −12 eV, or −17 for Ge 4s. A shell may have gaps between its marks, so its centre is a mean and needn't be a level. Weight in a distant band can pull a mark far out, and the centre too.", "The shares of the highest filled and the lowest empty state are means over any states that are degenerate with them. Those within 0.3 eV can differ, since a flatter band nearby can outweigh that state.", "The rest of the states lies in shells that aren't named, such as most elements' outer s, or in no orbital, as between the atoms. Most metals' empty p shells aren't projected on, so their neighbours' counts and shares take in part of that weight.", "The d shell of Y is wide enough to take in part of the neighbours' states, so its weight in the filled states can be too high."], "structure": {"cell": {"a": 3.164, "b": 13.64, "c": 10.087}, "sites": [["Y", "4a", 0, 0.1174, 0], ["Y", "4a", 0, 0.1293, 0.4321], ["Ge", "4a", 0, 0.491, 0.2377], ["Nb", "4a", 0, 0.2259, 0.7073], ["N", "4a", 0, 0.057, 0.6644], ["N", "4a", 0, 0.2855, 0.0688], ["N", "4a", 0, 0.2965, 0.3428], ["N", "4a", 0, 0.3704, 0.7026], ["N", "4a", 0, 0.4995, 0.4202]], "relaxed_in": "r²SCAN", "starting_structure": "a calculated one from the Alexandria database"}, "values": {"filled_shells": {"Y 4d": {"electrons_per_atom": 1.4, "centre_eV": -2.75, "lower_mark_eV": -4.9, "upper_mark_eV": -1.0}, "Ge 4s": {"electrons_per_atom": 0.9, "centre_eV": -10.77, "lower_mark_eV": -16.5, "upper_mark_eV": -5.3}, "Ge 4p": {"electrons_per_atom": 1.2, "centre_eV": -4.46, "lower_mark_eV": -6.3, "upper_mark_eV": -2.4}, "Nb 4d": {"electrons_per_atom": 2.9, "centre_eV": -3.62, "lower_mark_eV": -5.2, "upper_mark_eV": -1.7}, "N 2p": {"electrons_per_atom": 4.2, "centre_eV": -2.67, "lower_mark_eV": -5.2, "upper_mark_eV": -0.8}}, "shares_within_0.3_eV_of_the_valence_band_top_percent": {"N 2p": 88, "Y 4d": 5, "Nb 4d": 3, "the rest": 4}, "shares_within_0.3_eV_of_the_conduction_band_bottom_percent": {"Nb 4d": 35, "Y 4d": 33, "N 2p": 26, "Ge 4p": 1, "the rest": 6}, "shares_of_the_highest_filled_state_percent": {"N 2p": 90, "Y 4d": 5, "Nb 4d": 2, "the rest": 3}, "shares_of_the_lowest_empty_state_percent": {"Y 4d": 36, "Nb 4d": 33, "N 2p": 24, "Ge 4p": 1, "the rest": 7}}, "ground_state": {"method": "r²SCAN", "program": "our DFT code", "energy_above_hull_meV_per_atom": 4, "magnetic_order": "none"}, "notes_on_the_results": {"notes": ["The remaining notes are on the crystal's structure and ground state.", "At its size, the gap in r²SCAN is typically 20 to 40% too narrow, by our tests, and can be under half the real one."]}, "run_times": {"this_property": ["Our DFT code, r²SCAN single point with density of states (18 atoms, 300 k-points, 1,944-point k-mesh for the density of states): 83 s on 16 vCPUs (AMD EPYC)."]}}